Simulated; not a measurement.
{"material": "amorphous SiO₂/largely crystalline HfO₂ with an oxide layer of 75% Ce and 25% Lu", "family": "dipole layers between amorphous silica and largely crystalline hafnia", "design": {"dopant": "Lu", "codopant": "Ce", "share": 75}, "added_cations_1e14_per_cm2": {"Ce": 5.44, "Lu": 1.81}, "method": "Learned potentials made this structure. NEP89 quenched the two films, and PET-MAD relaxed them, and then, with every mass set to 25 u, melted the middle of the stack at 5000 K, held it at 3200 K for 4.5 ps, cooled it to 1400 K in 9 ps and then to 100 K, and relaxed it. r²SCAN at 500 eV (PAW, Γ point, dipole correction) then relaxed it for up to 12 steps, towards 0.12 eV/Å. Atoms tagged 0 stayed where the potentials put them, and those tagged 2 moved as one body. The undoped stacks' and crystalline oxides' values were calculated beforehand in the DFT code, with the same PAW files. A threshold shift is the vacuum step of a blank, which is the same stack with a layer of HfO₂, less this stack's.", "check_against_measurements": "This method missed its check: for six elements, differences between mean shifts were 0.32 V off, where 0.25 was allowed and predicting no change gives 0.44. That supports a large change's direction, and not its size. The other quantities are unchecked. No measured shift was compared for Ce. No measured shift was compared for Lu.", "limits": "There is no silicon channel, gate metal or fixed charge, and the layer was put at the interface by hand. The potentials have no explicit long-range electrostatics. PET-MAD's energies favour large dipoles more than r²SCAN's do, so it probably exaggerates differences between layers. The slab's free faces can set its gap. The melt's height is fixed by an assumed volume for each oxide, which the added thickness mostly repeats.", "note": "This is one small glass. Its step scatters from glass to glass by 0.6 to 1.2 V, depending on the layer, so only the mean of many is a prediction. A state's shares are as the DFT code divides it among the atoms, and another division would give other shares.", "zero_of_the_shifts": "The blank only adds HfO₂ to HfO₂, which should shift nothing, yet its vacuum step lies 0.26 ± 0.05 V from that of the stack with no layer, for an unknown cause. So the zero of these shifts is unsure by about that much, and those from the blank were mostly more negative than the measured ones.", "threshold_shift_of_all_cells_V": {"mean": -0.427, "standard_error": 0.062, "cells": 127, "mean_from_the_stack_with_no_layer": -0.159}, "r2SCAN": {"vacuum_step_hafnia_less_silica_eV": -1.314, "slab_gap_eV": 1.749, "highest_filled_state_shares": {"O": 0.95, "Si": 0.0, "Hf": 0.04, "Lu": 0.0, "Ce": 0.0}, "lowest_empty_state_shares": {"O": 0.04, "Si": 0.0, "Hf": 0.0, "Lu": 0.0, "Ce": 0.95}, "threshold_shift_V": -0.609, "largest_force_left_eV_per_angstrom": 0.093, "dopants": {"Ce": {"effective_coordination_number": 4.96, "oxygen_bond_angstrom": 2.237, "share_of_its_oxygens_on_Si": 0.25, "share_of_its_oxygens_on_Hf": 0.62}, "Lu": {"effective_coordination_number": 5.77, "oxygen_bond_angstrom": 2.209, "share_of_its_oxygens_on_Si": 0.0, "share_of_its_oxygens_on_Hf": 0.83}}, "Si_O_Si_bridges": 46, "oxygens_on_one_Si": 5, "O_O_bonds": 0}, "structure_from_the_learned_potentials": {"cell_angstrom": [10.5, 10.5, 29.0], "elements": "O O O O O Si O Si O O O O Si O Si O Si O Si O O O O Si O Si Si Si O Si O O O Si O Si Si O Si Si O O Si O O Si O Si O O O O O O O Si Si O O O O Si O O O O O O Si O O Si O O O O Hf O Hf Hf Hf Hf O O O O O O O Hf O O O O O O Hf O Hf Hf O O O O O O Hf O O O O Hf O Hf O O O Hf O Hf O O O O Hf O O O O O Hf Hf Hf O O Hf Hf O O Hf O Hf Hf Hf O O O Lu O O O Ce Ce O Lu Ce Ce O O O O O Ce Ce O O O", "tags": "11101000101010011001111111101001000111111101001000110011101000000100001011211122222121222121112122121111212211212121222222112212221211111211211211111111111111111111111", "positions_angstrom": [[4.26, 1.664, 10.41], [2.492, 7.799, 9.781], [6.179, 5.574, 11.247], [7.817, 4.798, 7.831], [0.216, 4.356, 11.864], [1.522, 1.25, 6.081], [5.402, 3.393, 7.574], [4.64, 0.647, 6.212], [3.78, 10.357, 17.912], [2.52, 8.545, 5.261], [4.175, 4.557, 9.636], [1.077, 5.396, 6.561], [4.51, 0.451, 9.324], [9.558, 6.74, 7.793], [8.636, 4.002, 6.675], [9.59, 0.997, 9.304], [3.457, 7.669, 11.13], [3.071, 0.876, 5.967], [10.462, 2.067, 8.434], [4.277, 8.896, 11.943], [2.043, 8.028, 12.156], [7.55, 6.891, 9.4], [6.109, 0.13, 12.644], [9.753, 5.56, 11.368], [0.105, 1.67, 11.671], [0.49, 8.268, 11.719], [5.728, 9.501, 11.542], [1.106, 8.886, 5.978], [8.612, 5.88, 12.446], [4.436, 5.568, 5.579], [0.708, 10.421, 5.518], [0.697, 3.018, 9.543], [4.964, 9.688, 5.578], [10.241, 6.297, 6.373], [1.336, 2.779, 5.475], [7.549, 0.952, 12.89], [4.627, 5.067, 11.106], [8.402, 0.338, 11.624], [3.809, 2.377, 11.801], [9.803, 0.513, 10.862], [3.554, 6.109, 11.728], [9.242, 4.97, 9.946], [2.011, 4.146, 6.107], [0.137, 9.617, 10.896], [1.316, 8.785, 7.605], [4.153, 4.334, 8.059], [2.341, 3.015, 11.611], [5.995, 3.208, 6.05], [0.04, 7.7, 5.595], [4.352, 5.691, 7.2], [10.479, 6.947, 10.931], [7.737, 3.427, 15.565], [7.597, 3.036, 5.944], [9.241, 5.176, 5.706], [3.075, 10.208, 9.18], [0.811, 3.033, 11.151], [6.419, 7.04, 10.523], [9.753, 3.099, 7.416], [4.908, 7.386, 10.08], [5.626, 4.54, 5.185], [3.855, 8.33, 7.5], [4.02, 8.399, 5.87], [4.667, 7.1, 5.134], [5.421, 1.825, 5.446], [1.115, 1.322, 7.626], [5.69, 10.105, 10.039], [2.792, 3.655, 7.461], [5.012, 0.698, 7.796], [2.661, 8.774, 8.522], [3.067, 4.83, 5.065], [4.68, 3.756, 12.086], [8.626, 5.834, 8.761], [5.693, 5.415, 20.247], [6.293, 6.89, 13.974], [2.3, 1.904, 23.933], [3.794, 1.716, 13.268], [7.73, 1.448, 19.169], [3.248, 8.744, 15.099], [7.55, 8.302, 23.506], [2.298, 5.716, 22.411], [0.55, 8.303, 23.509], [0.55, 3.052, 23.508], [7.55, 6.829, 22.118], [9.616, 8.187, 19.624], [0.549, 9.554, 21.924], [3.899, 7.648, 17.354], [0.55, 1.58, 22.119], [5.801, 7.157, 23.932], [0.55, 4.304, 21.926], [5.367, 6.76, 18.443], [9.298, 9.596, 23.88], [7.39, 2.543, 12.852], [2.327, 0.093, 20.33], [8.652, 6.102, 15.093], [9.299, 1.904, 23.932], [1.407, 4.92, 14.512], [4.051, 8.302, 23.509], [7.549, 1.579, 22.118], [5.916, 3.399, 16.828], [5.799, 5.716, 22.41], [3.587, 6.189, 14.708], [8.497, 1.474, 17.309], [5.407, 8.388, 19.734], [7.398, 9.907, 18.288], [2.299, 7.155, 23.935], [10.269, 5.754, 17.847], [5.799, 0.466, 22.408], [9.3, 7.155, 23.934], [6.315, 2.923, 18.942], [5.958, 0.483, 20.282], [4.048, 4.302, 21.927], [0.51, 9.757, 19.725], [7.549, 9.553, 21.922], [4.268, 10.054, 19.783], [4.048, 9.552, 21.925], [7.553, 4.793, 17.663], [2.297, 9.597, 23.883], [2.299, 0.467, 22.409], [0.55, 6.83, 22.119], [9.3, 0.467, 22.407], [5.8, 1.906, 23.933], [5.799, 4.348, 23.885], [3.804, 2.701, 16.279], [9.319, 5.621, 20.364], [7.55, 3.051, 23.509], [4.05, 1.58, 22.119], [8.893, 3.094, 19.345], [4.049, 6.828, 22.122], [7.547, 4.303, 21.925], [2.297, 4.346, 23.885], [7.632, 4.68, 19.68], [9.3, 5.716, 22.41], [7.615, 8.794, 19.886], [2.285, 5.525, 20.133], [6.001, 1.414, 16.288], [2.283, 9.04, 17.064], [3.866, 4.271, 19.777], [9.299, 4.345, 23.882], [1.611, 8.153, 19.011], [7.52, 10.492, 16.198], [5.8, 9.597, 23.882], [0.483, 6.468, 19.497], [4.94, 7.565, 15.403], [4.05, 3.051, 23.51], [0.924, 10.476, 17.961], [0.925, 7.844, 16.19], [5.86, 9.432, 15.378], [2.304, 1.696, 17.663], [5.418, 4.346, 15.064], [3.228, 2.564, 19.341], [7.414, 6.955, 19.068], [9.499, 3.586, 17.014], [3.234, 4.026, 14.619], [9.143, 0.239, 20.238], [8.517, 6.889, 17.083], [1.608, 7.103, 14.432], [7.247, 4.539, 13.83], [6.858, 8.278, 11.546], [2.327, 0.392, 15.87], [6.324, 6.982, 16.742], [10.291, 8.242, 13.196], [8.501, 8.705, 15.94], [4.21, 0.473, 15.126], [8.173, 7.876, 13.921], [8.113, 0.34, 14.278], [0.862, 3.036, 16.918], [4.599, 4.871, 17.964]]}, "structure_after_r2SCAN": {"cell_angstrom": [10.5, 10.5, 29.0], "elements": "O O O O O Si O Si O O O O Si O Si O Si O Si O O O O Si O Si Si Si O Si O O O Si O Si Si O Si Si O O Si O O Si O Si O O O O O O O Si Si O O O O Si O O O O O O Si O O Si O O O O Hf O Hf Hf Hf Hf O O O O O O O Hf O O O O O O Hf O Hf Hf O O O O O O Hf O O O O Hf O Hf O O O Hf O Hf O O O O Hf O O O O O Hf Hf Hf O O Hf Hf O O Hf O Hf Hf Hf O O O Lu O O O Ce Ce O Lu Ce Ce O O O O O Ce Ce O O O", "tags": "11101000101010011001111111101001000111111101001000110011101000000100001011211122222121222121112122121111212211212121222222112212221211111211211211111111111111111111111", "positions_angstrom": [[4.335, 1.596, 10.436], [2.526, 7.755, 9.751], [6.176, 5.451, 11.124], [7.817, 4.798, 7.831], [0.205, 4.181, 11.863], [1.522, 1.25, 6.081], [5.402, 3.393, 7.574], [4.64, 0.647, 6.212], [4.058, 9.751, 17.759], [2.52, 8.545, 5.261], [4.114, 4.518, 9.644], [1.077, 5.396, 6.561], [4.554, 0.408, 9.327], [9.558, 6.74, 7.793], [8.636, 4.002, 6.675], [9.61, 0.934, 9.254], [3.506, 7.632, 11.089], [3.071, 0.876, 5.967], [10.462, 2.067, 8.434], [4.314, 8.868, 11.924], [2.122, 7.988, 12.119], [7.581, 6.889, 9.412], [6.195, -0.034, 12.662], [9.83, 5.418, 11.293], [0.11, 1.48, 11.635], [0.565, 8.132, 11.669], [5.785, 9.402, 11.501], [1.106, 8.886, 5.978], [8.645, 5.753, 12.308], [4.436, 5.568, 5.579], [0.708, 10.421, 5.518], [0.713, 2.955, 9.57], [4.964, 9.688, 5.578], [10.241, 6.297, 6.373], [1.336, 2.779, 5.475], [7.717, 0.649, 12.844], [4.621, 4.961, 11.119], [8.444, 0.056, 11.501], [3.849, 2.259, 11.838], [9.844, 0.338, 10.764], [3.608, 6.08, 11.746], [9.292, 4.903, 9.866], [2.011, 4.146, 6.107], [0.192, 9.446, 10.792], [1.316, 8.785, 7.605], [4.153, 4.334, 8.059], [2.346, 2.804, 11.654], [5.995, 3.208, 6.05], [0.04, 7.7, 5.595], [4.352, 5.691, 7.2], [10.669, 6.75, 10.909], [8.015, 2.88, 15.485], [7.597, 3.036, 5.944], [9.241, 5.176, 5.706], [3.104, 10.184, 9.207], [0.83, 2.857, 11.171], [6.417, 6.943, 10.503], [9.753, 3.099, 7.416], [4.932, 7.374, 10.061], [5.626, 4.54, 5.185], [3.855, 8.33, 7.5], [4.02, 8.399, 5.87], [4.667, 7.1, 5.134], [5.421, 1.825, 5.446], [1.115, 1.322, 7.626], [5.75, 10.041, 10.014], [2.792, 3.655, 7.461], [5.012, 0.698, 7.796], [2.661, 8.774, 8.522], [3.067, 4.83, 5.065], [4.679, 3.66, 12.089], [8.626, 5.834, 8.761], [6.007, 4.802, 20.088], [6.443, 6.342, 13.854], [2.621, 1.25, 23.772], [3.898, 1.548, 13.286], [8.038, 0.849, 19.046], [3.54, 8.206, 14.951], [7.87, 7.647, 23.345], [2.619, 5.061, 22.25], [0.87, 7.648, 23.347], [0.871, 2.397, 23.347], [7.871, 6.174, 21.957], [9.913, 7.569, 19.458], [0.87, 8.899, 21.762], [4.176, 7.072, 17.237], [0.871, 0.926, 21.957], [6.121, 6.502, 23.771], [0.871, 3.649, 21.764], [5.667, 6.169, 18.311], [9.618, 8.941, 23.718], [7.618, 2.236, 12.801], [2.632, -0.543, 20.162], [8.835, 5.598, 14.922], [9.619, 1.25, 23.771], [1.532, 4.494, 14.385], [4.371, 7.647, 23.348], [7.869, 0.925, 21.957], [6.217, 2.798, 16.71], [6.12, 5.061, 22.249], [3.749, 5.625, 14.736], [8.791, 0.906, 17.166], [5.716, 7.806, 19.573], [7.684, 9.336, 18.126], [2.62, 6.501, 23.773], [10.585, 5.154, 17.672], [6.119, -0.188, 22.246], [9.62, 6.5, 23.772], [6.636, 2.331, 18.803], [6.295, -0.132, 20.116], [4.368, 3.647, 21.766], [0.817, 9.123, 19.563], [7.87, 8.898, 21.761], [4.578, 9.467, 19.62], [4.368, 8.897, 21.764], [7.893, 4.229, 17.529], [2.618, 8.942, 23.721], [2.619, -0.188, 22.248], [0.87, 6.175, 21.958], [9.62, -0.188, 22.246], [6.12, 1.251, 23.772], [6.119, 3.693, 23.723], [4.123, 2.084, 16.295], [9.647, 4.996, 20.199], [7.87, 2.397, 23.347], [4.37, 0.925, 21.958], [9.218, 2.496, 19.171], [4.37, 6.174, 21.961], [7.868, 3.648, 21.764], [2.617, 3.692, 23.724], [7.95, 4.1, 19.536], [9.62, 5.061, 22.248], [7.912, 8.203, 19.726], [2.591, 4.905, 19.969], [6.256, 0.818, 16.097], [2.565, 8.445, 16.889], [4.176, 3.656, 19.634], [9.62, 3.69, 23.72], [1.894, 7.538, 18.805], [7.783, 9.951, 16.08], [6.12, 8.943, 23.72], [0.788, 5.852, 19.332], [5.175, 6.995, 15.317], [4.37, 2.396, 23.348], [1.202, 9.878, 17.804], [1.196, 7.313, 15.949], [6.171, 8.836, 15.151], [2.59, 1.079, 17.554], [5.632, 3.819, 15.059], [3.556, 1.941, 19.21], [7.714, 6.363, 18.923], [9.805, 2.974, 16.879], [3.279, 3.505, 14.913], [9.451, -0.386, 20.071], [8.824, 6.33, 16.922], [1.858, 6.609, 14.154], [7.428, 4.181, 13.841], [6.855, 8.137, 11.578], [2.641, -0.146, 15.699], [6.617, 6.426, 16.613], [10.348, 8.017, 13.124], [8.776, 8.188, 15.8], [4.488, -0.073, 14.87], [8.276, 7.528, 13.792], [8.327, -0.095, 14.147], [1.286, 2.528, 16.636], [4.874, 4.29, 17.821]]}, "run_times": ["melt and quench of 2 cells with the learned potential PET-MAD, 64 runs (167 atoms): 2,022 to 11,481 s each on 4 vCPUs (AMD EPYC, Intel Xeon).", "r²SCAN relaxation, 128 runs (167 atoms): 419 to 11,751 s each on 16 vCPUs (AMD EPYC, Intel Xeon).", "HSE06 single point, 4 runs (167 atoms): 603 to 1,278 s each on 16 vCPUs (AMD EPYC, Intel Xeon)."]}